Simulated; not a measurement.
{"material": "Pt2CuIn", "structure_type": "space group P4/mmm", "space_group": "P4/mmm (123)", "method": "Plane-wave PAW DFT, on a perfect, fully ordered crystal. r²SCAN, PBEsol and RPBE each relaxed it at 0 K within its space group, and searched its primitive cell for a lower electronic or magnetic state. Each keeps its own lattice. The main method is r²SCAN, whose lattice and moments any further method takes, with no such search. Spin–orbit coupling is left out unless it's named. The linearised Boltzmann equation was solved with harmonic phonons and their couplings from density-functional perturbation theory. It leaves out thermal expansion, anharmonicity, defects, and scattering by other electrons or by spins. A mean resistivity is that of the mean conductivity. A mean free path is the Fermi surface's ρλ over the resistivity, unless it's weighted by the current.", "lab_check": "This method missed its lab check. At room temperature the main method differed from the measured phonon-limited resistivities of 10 compounds by a factor of 1.6 on average (7 too low). Studies of one compound can differ by 70%. It differed from 16 less certain values, most of which include defects' resistance, by a factor of 1.9 on average (15 too low).", "conventional_cell_by_method": {"r²SCAN": {"a_A": 4.0411, "c_A": 3.7763}, "PBEsol": {"a_A": 4.0095, "c_A": 3.7749}, "RPBE": {"a_A": 4.107, "c_A": 3.8536}}, "primitive_cell_in_r²SCAN": {"vectors_A": [[4.0411, 0.0, 0.0], [0.0, 4.0411, 0.0], [0.0, 0.0, 3.7763]], "fractional_sites": [["Pt", 0.0, 0.5, 0.5], ["Pt", 0.5, 0.0, 0.5], ["Cu", 0.0, 0.0, 0.0], ["In", 0.5, 0.5, 0.0]]}, "by_method": {"r²SCAN": {"resistivity_uohm_cm": {"295 K": {"along a": 8.86, "along c": 5.23, "mean": 7.19}, "373 K": {"along a": 11.3, "along c": 6.66, "mean": 9.15}, "673 K": {"along a": 20.4, "along c": 12.1, "mean": 16.6}}, "at_295_K": {"mean_free_path_nm": {"along a": 20.6, "along c": 21.7}, "current_weighted_mean_free_path_nm": {"along a": 21.9, "along c": 23.1}}, "on_the_0_K_Fermi_surface": {"electron_phonon_coupling": 0.16, "transport_coupling": {"along a": 0.168, "along c": 0.183}, "log_mean_phonon_meV": 11.0, "squared_plasma_energy_eV2": {"along a": 21.3, "along c": 39.0}}}, "PBEsol": {"resistivity_uohm_cm": {"295 K": {"along a": 8.82, "along c": 5.37, "mean": 7.26}, "373 K": {"along a": 11.2, "along c": 6.84, "mean": 9.26}, "673 K": {"along a": 20.3, "along c": 12.4, "mean": 16.8}}, "at_295_K": {"mean_free_path_nm": {"along a": 20.9, "along c": 21.4}, "current_weighted_mean_free_path_nm": {"along a": 22.1, "along c": 22.8}}, "on_the_0_K_Fermi_surface": {"electron_phonon_coupling": 0.152, "transport_coupling": {"along a": 0.157, "along c": 0.175}, "log_mean_phonon_meV": 11.1, "squared_plasma_energy_eV2": {"along a": 19.9, "along c": 36.2}}}, "RPBE": {"resistivity_uohm_cm": {"295 K": {"along a": 11.0, "along c": 6.39, "mean": 8.87}, "373 K": {"along a": 14.0, "along c": 8.12, "mean": 11.3}, "673 K": {"along a": 25.2, "along c": 14.7, "mean": 20.3}}, "at_295_K": {"mean_free_path_nm": {"along a": 17.4, "along c": 18.9}, "current_weighted_mean_free_path_nm": {"along a": 18.5, "along c": 20.1}}, "on_the_0_K_Fermi_surface": {"electron_phonon_coupling": 0.168, "transport_coupling": {"along a": 0.178, "along c": 0.188}, "log_mean_phonon_meV": 10.1, "squared_plasma_energy_eV2": {"along a": 18.1, "along c": 33.0}}}, "r²SCAN with spin–orbit coupling": {"resistivity_uohm_cm": {"295 K": {"along a": 10.2, "along c": 5.87, "mean": 8.17}, "373 K": {"along a": 12.9, "along c": 7.49, "mean": 10.4}, "673 K": {"along a": 23.5, "along c": 13.7, "mean": 19.0}}, "at_295_K": {"mean_free_path_nm": {"along a": 18.9, "along c": 19.9}, "current_weighted_mean_free_path_nm": {"along a": 20.1, "along c": 21.2}}, "on_the_0_K_Fermi_surface": {"electron_phonon_coupling": 0.164, "transport_coupling": {"along a": 0.169, "along c": 0.182}, "log_mean_phonon_meV": 11.0, "squared_plasma_energy_eV2": {"along a": 18.9, "along c": 35.0}}}}, "mean_resistivity_at_295_K": {"range_across_methods_as_percent_of_their_mean": 21.0, "over_copper's_in_the_same_functional": {"r²SCAN": 4.34, "PBEsol": 4.48, "RPBE": 4.76, "r²SCAN with spin–orbit coupling": 4.92}}, "convergence_in_r²SCAN_at_295_K": {"meshes": {"electrons": [16, 16, 16], "phonons": [4, 4, 4], "scattering": [16, 16, 16]}, "compared_with": "only a scattering mesh of half the divisions", "largest_change_of_the_resistivity_along_an_axis_percent": -1.2}, "run_times": ["r²SCAN relaxation of the crystal, with a search for lower electronic states, in the DFT code (4 atoms): 52 s on 32 vCPUs (AMD EPYC).", "PBEsol relaxation of the crystal, with a search for lower electronic states, in the DFT code (4 atoms): 30 s on 32 vCPUs (AMD EPYC).", "RPBE relaxation of the crystal, with a search for lower electronic states, in the DFT code (4 atoms): 32 s on 32 vCPUs (AMD EPYC).", "r²SCAN phonons and phonon-limited resistivity, in the DFT code, 2 runs (4 atoms): 1,074 to 1,998 s each on 32 vCPUs (AMD EPYC, Intel Xeon).", "PBEsol phonons and phonon-limited resistivity, in the DFT code, 2 runs (4 atoms): 644 to 1,147 s each on 32 vCPUs (AMD EPYC 9755, Intel Xeon).", "RPBE phonons and phonon-limited resistivity, in the DFT code, 2 runs (4 atoms): 246 to 704 s each on 32 vCPUs (AMD EPYC, AMD EPYC 9755).", "r²SCAN with spin–orbit coupling phonons and phonon-limited resistivity, in the DFT code, 2 runs (4 atoms): 8,794 to 15,095 s each on 32 vCPUs (AMD EPYC, AMD EPYC 9755)."]}